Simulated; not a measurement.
{"property": "XPS core-level shifts at a defect", "host": "bixbyite Sc₂O₃", "formula": "Sc2O3", "space_group": "Ia-3", "defect": "F on a site of O next to a vacancy of O", "symbol": "F_O–v_O(+1)", "charge": 1, "series": ["Core-level shifts of F in bixbyite Sc₂O₃", "Core-level shifts of the host's atoms around a guest on a site of O next to a vacancy of O in bixbyite Sc₂O₃"], "method": "Every value is calculated by DFT, and not measured, in the plane-wave PAW program VASP 6.6.1. The cell has 160 sites, on a lattice from r²SCAN in our DFT code, with one mean-value k-point, a cutoff of 410 eV and the PAW files F, O and Sc_sv. The start is the lowest state of this charge in an earlier search of many sites, shapes and spins, in r²SCAN and HSE06. Its relaxation is in the meta-GGA r²SCAN, as a closed shell. That state's bonds, charges and core levels are used to choose at most three atoms, within 5.5 Å of the defect. On that structure, r²SCAN, the screened hybrid HSE06 and the GGA PBEsol give each one's binding energy as the difference of two total energies (ΔSCF), without and with a whole core hole. Its electron leaves the cell, the valence electrons relax, and the atoms and the other core electrons are held. The hole has no spin, and there is no spin–orbit coupling. Such an energy holds a constant of the PAW file, so only its shift is given, from a reference in the same supercell. Our own code aligns each cell with the perfect one by its far atoms' core levels, and takes out the potential of a charged defect's images, as Kumagai and Oba's point charges (Phys. Rev. B 89, 195205) in the crystal's calculated static permittivity. Bader charges are from critic2, with the smooth valence density summed in the whole density's basins, so they can differ from all-electron ones. The warm-ups start from neutral atoms' density, which in a charged cell draws a harmless warning from VASP's mixer (BRMIX).", "definitions": "A positive shift is to a higher binding energy. It's that between two peaks of one sample, with one Fermi level, in the limit of few defects. A defect that moves the Fermi level also moves all the peaks together, which isn't counted. A charged defect's own potential is counted, with no screening by free carriers or by a nearby defect of the other sign. The initial-state part is from the Kohn–Sham core level in the ground state, and the screening part is the rest, which is negative where the electrons screen the hole better than at the reference. The final state is the one that an SCF with a closed shell reached, and there are no satellites, widths or intensities. Few atoms lie beside a dilute defect, so a shift doesn't show that its peak could be seen. A small v is a vacancy.", "lab_check": "This method missed its lab check, whose mark was a mean miss of 25%. On 36 shifts of a host's atom with one or two known bonds changed, r²SCAN's mean miss was 0.63 eV, or 56% of the measured shifts' mean size (59% in HSE06 and 52% in PBEsol). Of the 34 that were measured at 0.3 eV or more, it gave 33 the right sign and 1 almost no shift, but it gave the smaller shift of Si–H in silicon the wrong sign. All are lines of O, C, Si, Ge or As, so no metal's line was checked, and none was measured at a lone defect in a bulk crystal. They are of the same bond at a surface, at an interface or in a film, where its strain, screening and charge differ. Our shift was too large in 13 of the 14 where our defect was charged (mostly O–H), and too small in 15 of the 22 where it was neutral. On 6 shifts between two forms of a guest, mostly in heavily doped or implanted samples, r²SCAN's mean miss was 2.55 eV (89%), with every sign right. Most of that miss is from two shifts in SiO₂ between forms of opposite charge, which it made about 2.5 times too large.", "known_error": "In our tests in r²SCAN, a cell about twice as large moved 35 shifts at 16 charged defects by a mean 0.02 eV (1.5% of their mean size) and at most 0.08, and 12 shifts at 6 neutral ones by a mean 0.04 eV (6%) and at most 0.15, at a deep defect in silicon. A cutoff of 600 eV with harder PAW files for the light elements moved 20 shifts by a mean 0.01 eV (0.7%). Like atoms' core levels in the perfect cells differ by up to 0.04 eV, and mostly by under 0.01, so a shift of under 0.1 eV means little. Searching 61 defects again, with three times the random moves, found a lower state at 7 of their 183 stable charges (4%).", "notes": ["In r²SCAN 0.41 electrons lie in Bader basins with no nucleus, in the vacancy or in bonds, and no atom's charge counts them."], "lines": [{"line": "F 1s", "atom": "F1", "which": "the defect's own F", "neighbours_in_r²SCAN": "4 Sc at 2.18 to 2.30 Å and 5 O at 2.69 to 2.75 Å", "Bader_charge_in_r²SCAN_e": -0.84, "against": "the line of F_O(+1) in the same crystal", "shift_eV": {"r²SCAN": -0.1, "HSE06": -0.12, "PBEsol": -0.1}, "agreement_between_methods": "The three methods don't settle the sign, as at least one is within 0.1 eV of zero. They span 0.02 eV, or 19% of their mean size.", "parts_in_r²SCAN_eV": {"initial_state": -0.04, "screening": -0.06}, "alignment_and_images_included_in_r²SCAN_eV": -0.04, "reference_sites_in_r²SCAN": [{"neighbours": "4 Sc at 2.18 to 2.31 Å and 5 O at 2.69 to 2.75 Å", "Bader_charge_e": -0.84}]}, {"line": "Sc 2p", "atom": "Sc2", "which": "the Sc whose bonds the defect changes most, or one of several such, which is on or near a site of its own, 2.0 Å from the nearest part of the defect", "neighbours_in_r²SCAN": "4 O at 2.03 to 2.15 Å and 1 F at 2.27 Å", "Bader_charge_in_r²SCAN_e": 1.79, "against": "the line of Sc on the same kind of site in the perfect crystal", "note": "With the hole the lowest empty level lies only 0.03 eV in PBEsol above the highest filled one, at this k-point. So some charge may have fallen towards that hole, or another final state may lie close by, and this shift is less sure.", "shift_eV": {"r²SCAN": -0.5, "HSE06": -0.73, "PBEsol": -0.34}, "shift_from_the_mean_line_of_all_its_sites_eV": {"r²SCAN": -0.52, "HSE06": -0.76, "PBEsol": -0.36}, "agreement_between_methods": "The three methods agree on the sign. They span 0.39 eV, or 75% of their mean size.", "parts_in_r²SCAN_eV": {"initial_state": 0.36, "screening": -0.86}, "alignment_and_images_included_in_r²SCAN_eV": 0.17, "reference_sites_in_r²SCAN": [{"share": 0.25, "neighbours": "6 O at 2.12 Å", "Bader_charge_e": 2.08, "shift_from_the_mean_eV": 0.07}, {"is_this_atom's": true, "share": 0.75, "neighbours": "6 O at 2.08 to 2.16 Å", "Bader_charge_e": 2.07, "shift_from_the_mean_eV": -0.02}]}, {"line": "O 1s", "atom": "O9", "which": "of the O at and around the defect, the one with the largest initial-state shift, which is on or near a site of its own, 2.6 Å from the nearest part of the defect", "neighbours_in_r²SCAN": "4 Sc at 2.10 to 2.18 Å and 1 F at 2.71 Å", "Bader_charge_in_r²SCAN_e": -1.41, "against": "the line of O in the perfect crystal", "shift_eV": {"r²SCAN": 0.34, "HSE06": 0.35, "PBEsol": 0.35}, "agreement_between_methods": "The three methods agree on the sign. They span 0.01 eV, or 3% of their mean size.", "parts_in_r²SCAN_eV": {"initial_state": 0.42, "screening": -0.08}, "alignment_and_images_included_in_r²SCAN_eV": 0.16, "reference_sites_in_r²SCAN": [{"neighbours": "4 Sc at 2.08 to 2.16 Å", "Bader_charge_e": -1.38}]}], "structure_in_r²SCAN": {"shape": "One F lies on a 4-fold site of O, with 4 Sc at 2.18 to 2.30 Å and 5 O at 2.69 to 2.75 Å. A 4-fold site of O is empty, 3.46 Å from the F.", "largest_force_eV_per_Å": 0.03, "triplet_above_the_closed_shell_at_this_structure_and_k_point_eV": 0.83, "nearest_and_most_shifted_atoms": {"columns": "atom, x, y and z (Å from the defect's middle), Bader charge (e), and initial-state shift (eV; F 1s, O 1s and Sc 2p) from its own site in the perfect crystal, or for one of the defect's own atoms from its reference", "rows": ["F1 -1.320 1.106 -0.165 -0.84 -0.04", "Sc2 0.350 0.374 1.188 +1.79 +0.36", "Sc3 2.733 -2.414 1.123 +1.90 -0.02", "Sc4 0.572 -2.428 -1.391 +1.86 -0.13", "Sc5 -2.259 0.000 -1.786 +2.06 +0.37", "Sc6 2.725 0.061 -1.023 +1.92 -0.06", "Sc7 -2.238 2.609 1.186 +2.08 +0.36", "Sc8 -0.048 2.571 -1.399 +2.07 +0.43", "O9 1.358 1.508 -0.266 -1.41 +0.42", "O10 -0.813 1.227 -2.805 -1.38 +0.31", "O11 1.768 -3.737 -0.189 -1.40 +0.24", "O12 -0.901 1.587 2.453 -1.38 +0.32", "O13 1.757 -1.015 -2.498 -1.40 +0.22", "O14 3.966 -1.457 -0.285 -1.39 +0.22", "O15 -0.806 3.767 0.157 -1.39 +0.29", "O16 -3.118 -0.973 -0.202 -1.38 +0.32", "O17 1.793 1.124 2.408 -1.37 +0.35", "O18 -3.150 3.933 2.403 -1.37 +0.37", "O19 1.432 3.459 -2.412 -1.37 +0.37"]}, "references": {"F_O(+1)": "One F lies on a 4-fold site of O, with 4 Sc at 2.18 to 2.31 Å and 5 O at 2.69 to 2.75 Å."}, "primitive_cell_Å": ["4.9169 4.9169 4.9169", "4.9169 -4.9169 -4.9169", "-4.9169 4.9169 -4.9169"], "supercell_matrix": [[1, 2, 1], [-2, -1, -1], [-1, 0, 1]], "nearest_image_Å": 13.9}, "run_times": ["r²SCAN relaxation in VASP, with core levels and a triplet's single point, 2 runs (159 to 160 atoms): 950 to 1,519 s each on 16 vCPUs (AMD EPYC).", "r²SCAN relaxation of the perfect cell in VASP, with core levels (160 atoms): 527 s on 16 vCPUs (AMD EPYC).", "r²SCAN single point in VASP, and its Bader charges in critic2, 3 runs (159 to 160 atoms): 238 to 337 s each on 16 vCPUs (AMD EPYC, Intel Xeon).", "r²SCAN single points without a core hole and with each, in VASP, from a semilocal warm-up, 4 runs (159 to 160 atoms): 602 to 3,413 s each on 16 vCPUs (AMD EPYC, Intel Xeon).", "HSE06 single point without a core hole, in VASP, from a semilocal warm-up, 3 runs (159 to 160 atoms): 1,748 to 2,168 s each on 16 vCPUs (AMD EPYC, Intel Xeon).", "HSE06 single point with a core hole, in VASP, from a semilocal warm-up, 7 runs (159 to 160 atoms): 1,684 to 3,475 s each on 16 vCPUs (AMD EPYC, Intel Xeon).", "PBEsol single points without a core hole and with each, in VASP, from a semilocal warm-up, 4 runs (159 to 160 atoms): 275 to 1,586 s each on 16 vCPUs (AMD EPYC, Intel Xeon).", "PBEsol single point without a core hole, in VASP, from a semilocal warm-up (160 atoms): 157 s on 16 vCPUs (AMD EPYC)."]}